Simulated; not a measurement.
{"formula": "Zr2AgIn", "space_group": "I4/mmm", "property": "Bader charges", "method": {"name": "r²SCAN, with Bader's analysis of the density", "program": "our DFT code", "known_error": "In our tests on over 100 crystals, our DFT code's and VASP's mean charges of an element differed by 0.01 e in the median, and by about 0.3 e at most, in perchlorates, where our DFT code's match a calculation with all the electrons."}, "notes": ["A Bader charge is not an oxidation state: in a salt it's usually smaller, and in an alloy it also counts how the atoms share the space.", "Our own script averages the atoms' charges, and gives any maximum of the density on a bond between two like atoms of a non-metal or metalloid to those atoms.", "Electrons between the atoms, as in an electride, count as an atom's unless the density has a maximum there."], "caution": "The crystal's structure or ground state is in some doubt; see the notes after the results.", "structure": {"cell": {"a": 4.428, "c": 8.577}, "sites": [["Zr", "4d", 0, 0.5, 0.25], ["Ag", "2a", 0, 0, 0], ["In", "2b", 0, 0, 0.5]], "relaxed_in": "r²SCAN", "starting_structure": "a calculated one from the Alexandria database"}, "values": {"mean_charges_e": {"Zr": 1.04, "Ag": -1.18, "In": -0.9}, "mean_basin_volumes_Å3": {"Zr": 17.6, "Ag": 23.8, "In": 25.1}}, "ground_state": {"method": "r²SCAN", "program": "our DFT code", "energy_above_hull_meV_per_atom": 52, "magnetic_order": "antiferromagnetic", "kind_of_order_is_decided_in_this_method": false}, "notes_on_the_results": {"notes": ["The remaining notes are on the crystal's structure and ground state.", "The magnetic order is undecided, since the lowest states are too close to rank with confidence. DFT often gives a metal weak moments that the real one lacks, so this one's may not be real."]}, "run_times": {"this_property": ["Our DFT code, r²SCAN single point with Bader charges, 2 runs (8 atoms, 1,600 k-points, spin-polarised): 37 to 50 s each on 16 vCPUs (AMD EPYC)."]}}